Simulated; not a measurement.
{"formula": "Cr2AsSe", "space_group": "P-6m2", "property": "plasma frequency and Fermi velocity", "method": {"name": "r²SCAN", "program": "The DFT code and BoltzTraP2 26.3.1", "known_error": "In our tests on 28 metals, its plasma frequencies missed the measured ones by 13% in the median and were mostly too high, most of all in the magnets Fe and FeSn, at 1.7 and 2.6 times the measured."}, "notes": ["BoltzTraP2 interpolated the bands from 520 irreducible k-points. The sums over the Fermi surface are at 300 K, without spin–orbit coupling. The plasma frequency is Drude's, unscreened. All electrons are taken to have one mean free path λ, which isn't calculated. Correlations that make electrons heavier are left out.", "These are the figures of the magnetic order that is given, and can change much with that order.", "The remaining notes are on the crystal's structure and ground state.", "r²SCAN can give a metal moments that are too large, or that the real one lacks, and can choose the wrong order.", "r²SCAN's large moments on Cr made several metals' volumes over 5% too large in our tests.", "r²SCAN puts the magnetic metals Cr, Fe and Co too low in energy beside many of their compounds, so this crystal's energy above the hull may be too high."], "values": {"plasma_frequency_eV": 2.59, "rms_fermi_velocity_1e5_m_per_s": 4.73, "resistivity_times_mean_free_path_1e-16_ohm_m2": 36.2, "lowest_plasma_frequency_eV": 2.36, "highest_plasma_frequency_eV": 3.0, "resistivity_times_mean_free_path_along_best_axis_1e-16_ohm_m2": 28.7, "resistivity_times_mean_free_path_along_worst_axis_1e-16_ohm_m2": 41.7, "spin_polarisation_of_current_percent": 100}, "structure": {"cell": {"a": 3.693, "c": 6.106}, "sites": [["Cr", "2g", 0, 0, 0.2405], ["As", "1c", "1/3", "2/3", 0], ["Se", "1f", "2/3", "1/3", 0.5]], "relaxed_in": "r²SCAN", "starting_structure": "a calculated one from the Alexandria database"}, "ground_state": {"method": "r²SCAN", "program": "dft", "energy_above_hull_meV_per_atom": 11, "magnetic_order": "ferromagnetic"}, "notes_on_the_results": {"notes": ["The plasma frequency is 2.36 eV in the ab plane and 3.00 along c, with a root mean square of 2.59.", "The resistivity times λ is 41.7 × 10⁻¹⁶ Ω m² in the ab plane and 28.7 along c, with a harmonic mean of 36.2.", "The mean plasma frequency is 2.59 eV for the majority spin and 0.05 eV for the minority spin, which add in squares. In these sums the two spins have 0.21 and 0.00 states per eV and atom. With one relaxation time, the current's spin polarisation is 100%, in favour of the majority spin."]}, "run_times": {"this_property": ["r²SCAN single point with band energies, 5 runs (4 atoms, 3,888 k-points, spin-polarised): from 11 s (bands at 105 k-points) to 35 s (bands at 520 k-points) on 16 vCPUs, summing to 1.8 min.", "BoltzTraP2, band interpolation and Boltzmann transport, 3 runs (4 atoms, 6 bands): from 4 s (222 irreducible k-points) to 7 s (520 irreducible k-points) on 4 vCPUs (AMD EPYC), summing to 16 s.", "Together these used 30 vCPU-minutes."]}}